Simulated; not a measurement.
{"material": "amorphous SiO₂/largely crystalline HfO₂ with an oxide layer of 50% Ca and 50% Pr", "family": "dipole layers between amorphous silica and largely crystalline hafnia", "design": {"dopant": "Pr", "codopant": "Ca", "share": 50}, "added_cations_1e14_per_cm2": {"Ca": 3.63, "Pr": 3.63}, "method": "Learned potentials made this structure. NEP89 quenched the two films, and PET-MAD relaxed them, and then, with every mass set to 25 u, melted the middle of the stack at 5000 K, held it at 3200 K for 4.5 ps, cooled it to 1400 K in 9 ps and then to 100 K, and relaxed it. r²SCAN in our DFT code at 500 eV (PAW, Γ point, dipole correction) then relaxed it for up to 12 steps, towards 0.12 eV/Å. Atoms tagged 0 stayed where the potentials put them, and those tagged 2 moved as one body. The undoped stacks' and crystalline oxides' values were calculated beforehand in our DFT code, with the same PAW files. A threshold shift is the vacuum step of a blank, which is the same stack with a layer of HfO₂, less this stack's. The learned potential is poor for open 4f shells, so it melted La in place of Pr, and only the DFT relaxation tells the two apart. There Pr is trivalent, with its 4f electrons held in the core, so their levels are left out of the gap.", "check_against_measurements": "This method missed its check: for six elements, differences between mean shifts were 0.32 V off, where 0.25 was allowed and predicting no change gives 0.44. That supports a large change's direction, and not its size. The other quantities are unchecked. No measured shift was compared for Ca. No measured shift was compared for Pr.", "limits": "There is no silicon channel, gate metal or fixed charge, and the layer was put at the interface by hand. The potentials have no explicit long-range electrostatics. PET-MAD's energies favour large dipoles more than r²SCAN's do, so it probably exaggerates differences between layers. The slab's free faces can set its gap. The melt's height is fixed by an assumed volume for each oxide, which the added thickness mostly repeats.", "note": "This is one small glass. Its step scatters from glass to glass by 0.6 to 1.2 V, depending on the layer, so only the mean of many is a prediction. A state's shares are as our DFT code divides it among the atoms, and another division would give other shares.", "caution": "Some of these results are doubtful; see the notes after them.", "zero_of_the_shifts": "The blank only adds HfO₂ to HfO₂, which should shift nothing, yet its vacuum step lies 0.26 ± 0.05 V from that of the stack with no layer, for an unknown cause. So the zero of these shifts is unsure by about that much, and those from the blank were mostly more negative than the measured ones.", "threshold_shift_of_all_cells_V": {"mean": -0.807, "standard_error": 0.086, "cells": 125, "mean_from_the_stack_with_no_layer": -0.549}, "r2SCAN": {"vacuum_step_hafnia_less_silica_eV": -1.019, "slab_gap_eV": 4.242, "highest_filled_state_shares": {"O": 0.96, "Si": 0.02, "Hf": 0.01, "Ca": 0.01, "Pr": 0.01}, "lowest_empty_state_shares": {"O": 0.39, "Si": 0.0, "Hf": 0.6, "Ca": 0.0, "Pr": 0.0}, "threshold_shift_V": -0.036, "largest_force_left_eV_per_angstrom": 0.062, "dopants": {"Ca": {"effective_coordination_number": 3.99, "oxygen_bond_angstrom": 2.325, "share_of_its_oxygens_on_Si": 0.56, "share_of_its_oxygens_on_Hf": 0.62}, "Pr": {"effective_coordination_number": 5.06, "oxygen_bond_angstrom": 2.386, "share_of_its_oxygens_on_Si": 0.69, "share_of_its_oxygens_on_Hf": 0.25}}, "Si_O_Si_bridges": 41, "oxygens_on_one_Si": 14, "O_O_bonds": 0}, "structure_from_the_learned_potentials": {"cell_angstrom": [10.5, 10.5, 29.0], "elements": "O Si O O O Si Si Si Si O O Si O O Si O O Si O O O Si O O O O O Si Si Si O O O O O Si O Si O Si O O O Si Si O O O Si Si O O Si O Si O O O O O O Si O O Si O O O O O O Si Hf O O Hf O Hf O Hf O O Hf O Hf O O O O O Hf Hf Hf O O Hf O O O Hf O Hf O Hf O O O O Hf Hf Hf Hf O Hf O O O Hf O O O O O Hf O Hf O O O O Hf O O O O Hf O O O O O Hf O O O Ca Ca Ca O Pr O O Ca O Pr O Pr Pr O O O O", "tags": "000101101000011110101101111000110100010111000001100111101000011001010111222211211122221111112221221122221111221112222112212122111112211121222211111111111111111111", "positions_angstrom": [[9.705, 2.914, 5.232], [5.353, 4.503, 6.643], [2.316, 9.972, 5.757], [6.212, 3.593, 10.52], [0.91, 6.389, 7.573], [0.071, 4.785, 10.321], [5.06, 9.387, 11.355], [0.956, 6.766, 5.973], [5.848, 6.71, 15.386], [6.154, 0.969, 7.838], [7.594, 1.298, 5.67], [10.492, 2.656, 8.382], [0.578, 3.699, 7.287], [8.344, 8.139, 10.577], [6.819, 2.731, 11.772], [1.676, 7.464, 9.87], [2.057, 10.063, 10.183], [9.18, 1.547, 6.009], [5.561, 10.15, 10.009], [6.654, 5.392, 6.264], [1.765, 0.301, 13.774], [2.484, 8.557, 10.753], [1.204, 1.643, 8.76], [1.93, 8.388, 12.234], [6.338, 8.827, 12.146], [8.094, 1.859, 11.215], [2.198, 2.858, 13.468], [7.882, 5.614, 7.269], [3.874, 9.891, 6.293], [2.011, 6.292, 8.758], [0.127, 1.59, 12.217], [6.673, 6.158, 10.041], [5.508, 2.968, 6.126], [5.555, 3.4, 14.759], [10.183, 0.298, 5.659], [0.75, 9.684, 6.222], [4.953, 0.424, 5.591], [8.102, 6.861, 9.596], [9.308, 1.839, 7.607], [6.993, 4.081, 14.444], [9.986, 0.233, 10.054], [7.4, 3.759, 12.877], [0.666, 5.363, 5.15], [6.073, 1.426, 6.273], [3.725, 6.947, 6.456], [9.153, 5.271, 6.424], [5.13, 4.514, 8.264], [1.587, 4.973, 9.606], [1.018, 1.713, 13.664], [10.303, 4.247, 5.966], [4.221, 5.457, 5.998], [10.005, 3.395, 9.72], [0.861, 0.108, 9.186], [8.766, 10.123, 12.252], [6.331, 4.677, 9.381], [3.804, 10.355, 7.857], [10.461, 2.14, 14.812], [2.442, 7.147, 5.52], [4.506, 8.368, 6.218], [0.769, 9.697, 7.855], [0.193, 8.203, 5.756], [7.93, 8.737, 12.08], [5.551, 1.914, 12.329], [7.91, 7.113, 7.919], [4.909, 0.551, 8.807], [8.664, 1.595, 17.73], [7.689, 4.542, 8.49], [4.153, 1.763, 9.528], [3.37, 6.848, 8.052], [4.064, 8.245, 10.72], [9.498, 6.001, 9.899], [9.378, 0.896, 11.437], [0.908, 6.51, 23.411], [0.899, 2.508, 21.843], [0.907, 5.033, 22.027], [4.405, 1.256, 23.424], [8.154, 9.037, 18.065], [2.708, 9.97, 17.973], [2.657, 5.36, 23.843], [0.724, 2.344, 19.72], [2.294, 4.754, 16.298], [4.434, 6.954, 14.602], [6.155, 3.919, 22.317], [6.157, 0.108, 23.85], [0.904, 1.253, 23.423], [7.903, 10.287, 22.029], [6.936, 0.631, 15.485], [9.529, 1.171, 19.955], [2.634, 8.592, 20.098], [5.487, 5.684, 16.624], [7.899, 2.433, 19.579], [4.586, 2.227, 19.714], [7.906, 6.509, 23.414], [4.402, 7.757, 21.836], [0.905, 10.288, 22.022], [9.714, 5.037, 18.453], [2.654, 2.55, 23.798], [7.901, 2.509, 21.838], [4.408, 3.436, 18.094], [2.582, 4.586, 18.211], [6.158, 7.799, 23.791], [7.905, 1.258, 23.422], [4.406, 10.284, 22.035], [2.655, 3.918, 22.322], [9.383, 6.613, 19.615], [4.286, 8.635, 18.009], [3.606, 0.644, 19.237], [1.235, 5.944, 18.926], [6.155, 9.171, 22.319], [9.654, 9.174, 22.308], [9.795, 10.352, 18.306], [5.878, 4.909, 18.386], [7.822, 4.146, 18.334], [4.406, 6.504, 23.419], [2.649, 7.802, 23.789], [9.648, 2.554, 23.8], [7.901, 7.759, 21.829], [0.791, 7.704, 19.693], [4.009, 5.835, 19.068], [9.656, 5.364, 23.841], [4.405, 5.033, 22.028], [9.728, 9.057, 20.158], [9.656, 7.804, 23.779], [4.548, 7.682, 19.678], [4.402, 2.505, 21.838], [2.654, 9.17, 22.314], [2.583, 3.348, 20.056], [1.116, 0.845, 18.414], [9.682, 3.724, 20.198], [6.122, 8.965, 20.228], [7.868, 7.979, 19.721], [9.657, 0.11, 23.839], [6.156, 5.358, 23.842], [6.313, 1.3, 19.182], [3.466, 10.36, 16.182], [8.67, 1.475, 15.771], [2.651, 0.107, 23.842], [6.437, 6.639, 19.252], [7.905, 5.036, 22.026], [0.908, 7.758, 21.825], [6.152, 2.55, 23.793], [9.654, 3.921, 22.323], [6.125, 3.706, 20.213], [9.616, 5.864, 16.686], [8.518, 7.815, 13.246], [3.753, 4.684, 14.731], [5.066, 1.197, 14.489], [0.234, 4.376, 15.379], [4.159, 10.185, 12.44], [3.282, 1.693, 11.525], [6.9, 5.722, 14.537], [0.662, 3.573, 18.079], [6.12, 9.88, 17.291], [6.651, 8.021, 15.857], [2.658, 8.793, 14.464], [9.7, 10.23, 16.215], [9.061, 7.964, 15.704], [0.051, 7.105, 12.379], [8.209, 3.468, 15.334], [0.249, 4.882, 11.893], [0.868, 8.81, 17.997], [0.653, 7.367, 14.503]]}, "structure_after_r2SCAN": {"cell_angstrom": [10.5, 10.5, 29.0], "elements": "O Si O O O Si Si Si Si O O Si O O Si O O Si O O O Si O O O O O Si Si Si O O O O O Si O Si O Si O O O Si Si O O O Si Si O O Si O Si O O O O O O Si O O Si O O O O O O Si Hf O O Hf O Hf O Hf O O Hf O Hf O O O O O Hf Hf Hf O O Hf O O O Hf O Hf O Hf O O O O Hf Hf Hf Hf O Hf O O O Hf O O O O O Hf O Hf O O O O Hf O O O O Hf O O O O O Hf O O O Ca Ca Ca O Pr O O Ca O Pr O Pr Pr O O O O", "tags": "000101101000011110101101111000110100010111000001100111101000011001010111222211211122221111112221221122221111221112222112212122111112211121222211111111111111111111", "positions_angstrom": [[9.705, 2.914, 5.232], [5.353, 4.503, 6.643], [2.316, 9.972, 5.757], [6.161, 3.577, 10.491], [0.91, 6.389, 7.573], [0.078, 4.787, 10.318], [5.033, 9.325, 11.311], [0.956, 6.766, 5.973], [5.71, 6.651, 15.237], [6.154, 0.969, 7.838], [7.594, 1.298, 5.67], [10.492, 2.656, 8.382], [0.578, 3.699, 7.287], [8.364, 8.118, 10.576], [6.74, 2.658, 11.703], [1.625, 7.475, 9.831], [2.047, 10.073, 10.168], [9.18, 1.547, 6.009], [5.55, 10.108, 9.985], [6.654, 5.392, 6.264], [1.835, 0.397, 13.578], [2.447, 8.553, 10.711], [1.204, 1.643, 8.76], [1.857, 8.389, 12.171], [6.301, 8.733, 12.09], [8.001, 1.796, 11.101], [2.072, 2.939, 13.339], [7.882, 5.614, 7.269], [3.874, 9.891, 6.293], [2.011, 6.292, 8.758], [0.021, 1.598, 12.142], [6.684, 6.145, 10.045], [5.508, 2.968, 6.126], [5.42, 3.336, 14.649], [10.183, 0.298, 5.659], [0.75, 9.684, 6.222], [4.953, 0.424, 5.591], [8.108, 6.85, 9.587], [9.308, 1.839, 7.607], [6.867, 4.007, 14.352], [9.952, 0.2, 10.012], [7.345, 3.657, 12.814], [0.666, 5.363, 5.15], [6.073, 1.426, 6.273], [3.725, 6.947, 6.456], [9.153, 5.271, 6.424], [5.13, 4.514, 8.264], [1.597, 4.973, 9.606], [0.95, 1.737, 13.555], [10.303, 4.247, 5.966], [4.221, 5.457, 5.998], [10.012, 3.394, 9.722], [0.846, 0.112, 9.177], [8.697, 10.115, 12.224], [6.327, 4.672, 9.378], [3.804, 10.355, 7.857], [10.387, 2.072, 14.726], [2.442, 7.147, 5.52], [4.506, 8.368, 6.218], [0.769, 9.697, 7.855], [0.193, 8.203, 5.756], [7.89, 8.713, 12.059], [5.481, 1.843, 12.271], [7.91, 7.113, 7.919], [4.909, 0.551, 8.807], [8.503, 1.51, 17.6], [7.689, 4.542, 8.49], [4.146, 1.747, 9.528], [3.37, 6.848, 8.052], [4.018, 8.206, 10.666], [9.506, 5.998, 9.886], [9.299, 0.87, 11.37], [0.722, 6.374, 23.255], [0.714, 2.372, 21.686], [0.722, 4.897, 21.871], [4.22, 1.12, 23.267], [8.006, 8.907, 17.902], [2.536, 9.844, 17.876], [2.471, 5.224, 23.687], [0.546, 2.247, 19.563], [2.164, 4.706, 16.151], [4.291, 6.932, 14.466], [5.969, 3.784, 22.161], [5.972, -0.028, 23.693], [0.718, 1.117, 23.266], [7.718, 10.151, 21.872], [6.81, 0.571, 15.369], [9.348, 1.065, 19.818], [2.452, 8.482, 19.935], [5.331, 5.619, 16.464], [7.717, 2.332, 19.424], [4.409, 2.127, 19.556], [7.72, 6.373, 23.257], [4.216, 7.621, 21.679], [0.72, 10.152, 21.865], [9.541, 4.927, 18.292], [2.468, 2.414, 23.641], [7.715, 2.374, 21.681], [4.232, 3.326, 17.928], [2.412, 4.484, 18.061], [5.972, 7.663, 23.634], [7.719, 1.122, 23.265], [4.221, 10.148, 21.878], [2.47, 3.782, 22.165], [9.205, 6.499, 19.455], [4.125, 8.519, 17.87], [3.428, 0.541, 19.108], [1.058, 5.829, 18.78], [5.97, 9.035, 22.162], [9.469, 9.038, 22.151], [9.624, 10.255, 18.186], [5.704, 4.802, 18.215], [7.646, 4.053, 18.187], [4.22, 6.368, 23.262], [2.464, 7.666, 23.632], [9.462, 2.418, 23.643], [7.716, 7.623, 21.672], [0.602, 7.583, 19.539], [3.843, 5.716, 18.916], [9.471, 5.228, 23.685], [4.219, 4.897, 21.872], [9.542, 8.944, 20.011], [9.47, 7.669, 23.622], [4.378, 7.558, 19.528], [4.216, 2.37, 21.682], [2.468, 9.034, 22.157], [2.4, 3.239, 19.902], [0.943, 0.725, 18.301], [9.504, 3.614, 20.038], [5.949, 8.844, 20.07], [7.689, 7.856, 19.566], [9.471, -0.026, 23.683], [5.97, 5.222, 23.685], [6.134, 1.202, 19.021], [3.293, 10.261, 16.092], [8.545, 1.402, 15.649], [2.465, -0.028, 23.686], [6.264, 6.528, 19.08], [7.719, 4.901, 21.87], [0.722, 7.623, 21.668], [5.967, 2.414, 23.636], [9.468, 3.786, 22.166], [5.942, 3.595, 20.054], [9.475, 5.785, 16.54], [8.472, 7.791, 13.226], [3.615, 4.642, 14.575], [4.929, 1.148, 14.441], [0.128, 4.322, 15.238], [4.136, 10.089, 12.418], [3.228, 1.59, 11.546], [6.731, 5.648, 14.375], [0.49, 3.463, 17.903], [5.971, 9.761, 17.149], [6.53, 7.946, 15.706], [2.579, 8.75, 14.37], [9.559, 10.161, 16.088], [8.961, 7.903, 15.636], [-0.01, 7.109, 12.328], [8.074, 3.401, 15.258], [0.241, 4.894, 11.89], [0.676, 8.694, 17.858], [0.601, 7.404, 14.457]]}, "notes_on_the_results": {"known_limit": "Where our DFT code holds a lanthanide's 4f shell in the core, it uses pslibrary's PAW files with an added f projector. That projector was set by agreement with VASP, so a repeat in VASP isn't wholly independent. "}, "run_times": ["melt and quench of 2 cells with the learned potential PET-MAD, 64 runs (162 atoms): 2,072 to 5,404 s each on 4 vCPUs (AMD EPYC, Intel Xeon).", "r²SCAN relaxation in our DFT code, 126 runs (162 atoms): 146 to 1,388 s each on 16 vCPUs (AMD EPYC, Intel Xeon).", "HSE06 single point in our DFT code, 4 runs (162 atoms): 453 to 1,267 s each on 16 vCPUs (AMD EPYC, Intel Xeon)."]}